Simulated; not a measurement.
{"formula": "OsI2F2", "space_group": "Cmmm", "property": "orbital make-up of the electronic states", "method": {"name": "r²SCAN+rVV10, with Löwdin's projections of the states", "program": "our DFT code", "known_error": "In our tests on 61 crystals, our DFT code and VASP agreed within 0.05 eV on a centre and 1 point on a share nine times in ten, but another choice of orbitals often changes a share by 10 to 60% of itself, and typically moves a centre by 0.1 eV, or by 0.3 for an early metal's d and 0.7 for a metal's p."}, "notes": ["Our DFT code projects the states on free atoms' orbitals, made orthogonal by Löwdin's method, and our own script averages over energy, so counts and shares are approximate.", "A shell's centre is the mean energy of the middle 80% of its filled states, over all its element's atoms, and its marks are the means around their 10% and 90% points. Its count includes its share of the bonds, so a formally empty shell has one too.", "What a shell has below the lowest energy that is counted, as in the 2s bands of N, O and F, is left out, so its count can be short.", "Energies are from the valence-band top, and states are counted down to −12 eV. A shell may have gaps between its marks, so its centre is a mean and needn't be a level. Weight in a distant band can pull a mark far out, and the centre too.", "The shares of the highest filled and the lowest empty state are means over any states that are degenerate with them. Those within 0.3 eV can differ, since a flatter band nearby can outweigh that state.", "The rest of the states lies in shells that aren't named, such as most elements' outer s, or in no orbital, as between the atoms. Most metals' empty p shells aren't projected on, so their neighbours' counts and shares take in part of that weight.", "These states are calculated without spin–orbit coupling, which would split I 5p and Os 5d.", "The remaining notes are on the crystal's structure and ground state.", "Without a U, the gap in r²SCAN+rVV10 of a compound with moments on an open d shell can be several times too narrow.", "The magnetic orders were compared without spin–orbit coupling, which is strong on Os, and can change which is lowest.", "r²SCAN+rVV10 can choose the wrong magnetic order, or give one to a crystal that really has none."], "caution": "The crystal's structure or ground state is in some doubt; see the notes after the results.", "structure": {"cell": {"a": 7.823, "b": 7.543, "c": 3.955}, "sites": [["Os", "2a", 0, 0, 0], ["I", "4j", 0, 0.2401, 0.5], ["F", "4g", 0.2441, 0, 0]], "relaxed_in": "r²SCAN+rVV10", "starting_structure": "a calculated one from the Open Quantum Materials Database"}, "values": {"filled_shells": {"Os 5d": {"electrons_per_atom": 6.1, "centre_eV": -3.28, "lower_mark_eV": -6.4, "upper_mark_eV": -0.7}, "I 5p": {"electrons_per_atom": 4.9, "centre_eV": -2.94, "lower_mark_eV": -5.4, "upper_mark_eV": -1.0}, "F 2p": {"electrons_per_atom": 5.5, "centre_eV": -5.06, "lower_mark_eV": -6.9, "upper_mark_eV": -2.6}}, "shares_within_0.3_eV_of_the_valence_band_top_percent": {"I 5p": 61, "Os 5d": 30, "F 2p": 9, "the rest": 1}, "shares_within_0.3_eV_of_the_conduction_band_bottom_percent": {"Os 5d": 73, "F 2p": 16, "I 5p": 9, "the rest": 1}, "shares_of_the_highest_filled_state_percent": {"I 5p": 69, "Os 5d": 24, "F 2p": 6}, "shares_of_the_lowest_empty_state_percent": {"Os 5d": 77, "F 2p": 18, "I 5p": 3, "the rest": 1}}, "ground_state": {"method": "r²SCAN+rVV10", "program": "our DFT code", "energy_above_hull_meV_per_atom": 0, "magnetic_order": "antiferromagnetic"}, "notes_on_the_results": {"notes": ["The remaining notes are on the crystal's structure and ground state.", "A non-collinear magnetic order, of which none was calculated, is likely to be lower.", "By the formula's charges, its Os has four 5d electrons, and in an octahedron spin–orbit coupling usually leaves such an ion with no moment (J = 0). So the real crystal may well have no moments on Os, and no order of them. In our tests K₂OsBr₆ and Ba₂YIrO₆ kept their moments even with the coupling, though both are really non-magnetic (Warzanowski et al., doi:10.1103/PhysRevB.108.125120, 2023; and Hammerath et al., arXiv:1707.06027, 2017)."]}, "run_times": {"this_property": ["Our DFT code, r²SCAN+rVV10 single point with density of states (10 atoms, 144 k-points, 700-point k-mesh for the density of states, spin-polarised): 25 s on 16 vCPUs (Intel Xeon)."]}}